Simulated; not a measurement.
{"series": "Wet etching by HF, with 3 further water molecules: Si–GeH₃, with H or OH on the centre", "what_changes": "the number of OH groups on the centre", "about": "These values are gathered from the members' own records, and the series may have further members that aren't given here. A pair of members is compared in the methods that have both. The methods disagree on it if two put it in opposite orders, each by more than any stated margin, and it's otherwise too close to tell if one is within that margin. Signs are counted likewise. A percentage is null where the mean size is within the margin. Agreement between methods doesn't show that they're right.", "quantities": [{"quantity": "the free-energy barrier at 25 °C, in kJ/mol, as the largest rise from the separate reactants, their complex or an intermediate", "methods_and_checks": ["Each cluster is a free molecule, whose name gives the bond that breaks after a dash, or as atoms 1 and 2 of its SMILES, and one step's rate isn't a film's etch rate. The functionals' values are def2-TZVPD single points by PySCF 2.15.1, in SMD water unless another continuum is named, on B3LYP-D4's structures, which a learned potential proposed, and with B3LYP-D4's vibrations. Any CCSD(T) is Psi4 1.11's DLPNO, with MP2's correction to the basis limit and ωB97M-V's solvation. The separate reactants are the cluster alone, and the etchant with its waters, each at 1 mol/L but for water, which is pure. Every method's barrier is along the path whose top is the lowest found by ωB97M-V, though it may start from a minimum beside that path, and every method's highest free energy is on that same path, which needn't be the lowest by the other methods. These calculations missed their check against measurements. ωB97M-V's barriers are 13 kJ/mol (17%) off on average for molecules in water, and order 49 of 53 clearly different pairs rightly, but its differences are about as far off as the measured ones are large. Against films' etch rates it's 27 kJ/mol (30%) off for Si, Ge and their compounds, and 44 (54%) too low for metals' oxides. It orders only 24 of 35 clear pairs of films rightly, and wrongly makes nitride faster than silica in dilute HF, and Ge slower than Si in H₂O₂."], "members": [{"member": "SiH₃–GeH₃", "note": "Associative.", "ωB97M-V": 85.1, "PBE0-D3(BJ)": 89.1, "r²SCAN-D4": 82.4, "LC-ωPBE-D3(BJ)": 101.2, "CCSD(T)": 95.4, "ωB97M-V in C-PCM": 94.0}, {"member": "SiH₂(OH)–GeH₃", "note": "Associative.", "ωB97M-V": 59.9, "PBE0-D3(BJ)": 64.7, "r²SCAN-D4": 59.7, "LC-ωPBE-D3(BJ)": 81.9, "CCSD(T)": 69.8, "ωB97M-V in C-PCM": 69.6}, {"member": "SiH(OH)₂–GeH₃", "note": "Associative.", "ωB97M-V": 53.5, "PBE0-D3(BJ)": 56.2, "r²SCAN-D4": 47.9, "LC-ωPBE-D3(BJ)": 74.0, "CCSD(T)": 65.8, "ωB97M-V in C-PCM": 66.0}, {"member": "Si(OH)₃–GeH₃", "note": "Associative.", "ωB97M-V": 53.5, "PBE0-D3(BJ)": 55.2, "r²SCAN-D4": 47.4, "LC-ωPBE-D3(BJ)": 73.0, "ωB97M-V in C-PCM": 63.1}], "agreement": {"margin": 4.0, "all methods": {"on_each_member's_sign": {"agree": 4, "disagree": 0}, "on_each_pair's_order": {"agree": 4, "disagree": 0, "too_close_to_tell": 2}}, "PBE0-D3(BJ) against ωB97M-V": {"on_each_member's_sign": {"agree": 4, "disagree": 0}, "on_each_pair's_order": {"agree": 5, "disagree": 0, "too_close_to_tell": 1}, "mean_difference": 3.3, "mean_absolute_difference_as_percent_of_the_mean_size": 5.2, "mean_absolute_difference_in_changes_between_members_as_percent_of_their_mean_size": 10.5}, "r²SCAN-D4 against ωB97M-V": {"on_each_member's_sign": {"agree": 4, "disagree": 0}, "on_each_pair's_order": {"agree": 5, "disagree": 0, "too_close_to_tell": 1}, "mean_difference": -3.65, "mean_absolute_difference_as_percent_of_the_mean_size": 5.8, "mean_absolute_difference_in_changes_between_members_as_percent_of_their_mean_size": 20.4}, "LC-ωPBE-D3(BJ) against ωB97M-V": {"on_each_member's_sign": {"agree": 4, "disagree": 0}, "on_each_pair's_order": {"agree": 5, "disagree": 0, "too_close_to_tell": 1}, "mean_difference": 19.5, "mean_absolute_difference_as_percent_of_the_mean_size": 31.0, "mean_absolute_difference_in_changes_between_members_as_percent_of_their_mean_size": 18.5}, "ωB97M-V in C-PCM against ωB97M-V": {"on_each_member's_sign": {"agree": 4, "disagree": 0}, "on_each_pair's_order": {"agree": 4, "disagree": 0, "too_close_to_tell": 2}, "mean_difference": 10.2, "mean_absolute_difference_as_percent_of_the_mean_size": 16.2, "mean_absolute_difference_in_changes_between_members_as_percent_of_their_mean_size": 10.8}, "CCSD(T) against ωB97M-V": {"on_each_member's_sign": {"agree": 3, "disagree": 0}, "on_each_pair's_order": {"agree": 2, "disagree": 0, "too_close_to_tell": 1}, "mean_difference": 10.8, "mean_absolute_difference_as_percent_of_the_mean_size": 16.4, "mean_absolute_difference_in_changes_between_members_as_percent_of_their_mean_size": 7.6}}}, {"quantity": "the path's highest free energy above the separate reactants at 25 °C, in kJ/mol", "methods_and_checks": ["Each cluster is a free molecule, whose name gives the bond that breaks after a dash, or as atoms 1 and 2 of its SMILES, and one step's rate isn't a film's etch rate. The functionals' values are def2-TZVPD single points by PySCF 2.15.1, in SMD water unless another continuum is named, on B3LYP-D4's structures, which a learned potential proposed, and with B3LYP-D4's vibrations. Any CCSD(T) is Psi4 1.11's DLPNO, with MP2's correction to the basis limit and ωB97M-V's solvation. The separate reactants are the cluster alone, and the etchant with its waters, each at 1 mol/L but for water, which is pure. Every method's barrier is along the path whose top is the lowest found by ωB97M-V, though it may start from a minimum beside that path, and every method's highest free energy is on that same path, which needn't be the lowest by the other methods. These calculations missed their check against measurements. ωB97M-V's barriers are 13 kJ/mol (17%) off on average for molecules in water, and order 49 of 53 clearly different pairs rightly, but its differences are about as far off as the measured ones are large. Against films' etch rates it's 27 kJ/mol (30%) off for Si, Ge and their compounds, and 44 (54%) too low for metals' oxides. It orders only 24 of 35 clear pairs of films rightly, and wrongly makes nitride faster than silica in dilute HF, and Ge slower than Si in H₂O₂."], "members": [{"member": "SiH₃–GeH₃", "ωB97M-V": 85.1, "PBE0-D3(BJ)": 89.1, "r²SCAN-D4": 82.4, "LC-ωPBE-D3(BJ)": 101.2, "CCSD(T)": 95.4, "ωB97M-V in C-PCM": 94.0}, {"member": "SiH₂(OH)–GeH₃", "ωB97M-V": 59.9, "PBE0-D3(BJ)": 64.7, "r²SCAN-D4": 59.7, "LC-ωPBE-D3(BJ)": 81.9, "CCSD(T)": 69.8, "ωB97M-V in C-PCM": 69.6}, {"member": "SiH(OH)₂–GeH₃", "ωB97M-V": 53.5, "PBE0-D3(BJ)": 56.2, "r²SCAN-D4": 47.9, "LC-ωPBE-D3(BJ)": 74.0, "CCSD(T)": 65.8, "ωB97M-V in C-PCM": 66.0}, {"member": "Si(OH)₃–GeH₃", "ωB97M-V": 53.5, "PBE0-D3(BJ)": 55.2, "r²SCAN-D4": 47.4, "LC-ωPBE-D3(BJ)": 73.0, "ωB97M-V in C-PCM": 63.1}], "agreement": {"margin": 4.0, "all methods": {"on_each_member's_sign": {"agree": 4, "disagree": 0}, "on_each_pair's_order": {"agree": 4, "disagree": 0, "too_close_to_tell": 2}}, "PBE0-D3(BJ) against ωB97M-V": {"on_each_member's_sign": {"agree": 4, "disagree": 0}, "on_each_pair's_order": {"agree": 5, "disagree": 0, "too_close_to_tell": 1}, "mean_difference": 3.3, "mean_absolute_difference_as_percent_of_the_mean_size": 5.2, "mean_absolute_difference_in_changes_between_members_as_percent_of_their_mean_size": 10.5}, "r²SCAN-D4 against ωB97M-V": {"on_each_member's_sign": {"agree": 4, "disagree": 0}, "on_each_pair's_order": {"agree": 5, "disagree": 0, "too_close_to_tell": 1}, "mean_difference": -3.65, "mean_absolute_difference_as_percent_of_the_mean_size": 5.8, "mean_absolute_difference_in_changes_between_members_as_percent_of_their_mean_size": 20.4}, "LC-ωPBE-D3(BJ) against ωB97M-V": {"on_each_member's_sign": {"agree": 4, "disagree": 0}, "on_each_pair's_order": {"agree": 5, "disagree": 0, "too_close_to_tell": 1}, "mean_difference": 19.5, "mean_absolute_difference_as_percent_of_the_mean_size": 31.0, "mean_absolute_difference_in_changes_between_members_as_percent_of_their_mean_size": 18.5}, "ωB97M-V in C-PCM against ωB97M-V": {"on_each_member's_sign": {"agree": 4, "disagree": 0}, "on_each_pair's_order": {"agree": 4, "disagree": 0, "too_close_to_tell": 2}, "mean_difference": 10.2, "mean_absolute_difference_as_percent_of_the_mean_size": 16.2, "mean_absolute_difference_in_changes_between_members_as_percent_of_their_mean_size": 10.8}, "CCSD(T) against ωB97M-V": {"on_each_member's_sign": {"agree": 3, "disagree": 0}, "on_each_pair's_order": {"agree": 2, "disagree": 0, "too_close_to_tell": 1}, "mean_difference": 10.8, "mean_absolute_difference_as_percent_of_the_mean_size": 16.4, "mean_absolute_difference_in_changes_between_members_as_percent_of_their_mean_size": 7.6}}}, {"quantity": "the free energy of the whole reaction with the neutral reagent, between separate molecules with no explicit water at 25 °C, in kJ/mol", "methods_and_checks": ["Each cluster is a free molecule, whose name gives the bond that breaks after a dash, or as atoms 1 and 2 of its SMILES, and one step's rate isn't a film's etch rate. The functionals' values are def2-TZVPD single points by PySCF 2.15.1, in SMD water unless another continuum is named, on B3LYP-D4's structures, which a learned potential proposed, and with B3LYP-D4's vibrations. Any CCSD(T) is Psi4 1.11's DLPNO, with MP2's correction to the basis limit and ωB97M-V's solvation. The separate reactants are the cluster alone, and the etchant with its waters, each at 1 mol/L but for water, which is pure.", "Against eight measured equilibria, ωB97M-V's net reactions are 28 kJ/mol (109%) too favourable for the four in which HF replaces a borate's OH, and 6 (47%) off on average for the rest.", "Against the NBS tables (Wagman et al., J. Phys. Chem. Ref. Data 11, Suppl. 2, 1982), ωB97M-V in SMD hydrates a lone HF 14 kJ/mol (43%) too weakly, and a water 4 kJ/mol (16%) too strongly, which by itself makes the side with HF too high."], "members": [{"member": "SiH₃–GeH₃", "ωB97M-V": -100.3, "PBE0-D3(BJ)": -81.8, "r²SCAN-D4": -96.2, "LC-ωPBE-D3(BJ)": -90.6, "CCSD(T)": -96.5, "ωB97M-V in C-PCM": -101.6}, {"member": "SiH₂(OH)–GeH₃", "ωB97M-V": -136.2, "PBE0-D3(BJ)": -117.9, "r²SCAN-D4": -133.3, "LC-ωPBE-D3(BJ)": -126.2, "CCSD(T)": -132.5, "ωB97M-V in C-PCM": -137.8}, {"member": "SiH(OH)₂–GeH₃", "ωB97M-V": -149.4, "PBE0-D3(BJ)": -131.7, "r²SCAN-D4": -147.5, "LC-ωPBE-D3(BJ)": -139.3, "CCSD(T)": -146.2, "ωB97M-V in C-PCM": -151.3}, {"member": "Si(OH)₃–GeH₃", "ωB97M-V": -145.7, "PBE0-D3(BJ)": -129.1, "r²SCAN-D4": -145.1, "LC-ωPBE-D3(BJ)": -136.2, "CCSD(T)": -143.8, "ωB97M-V in C-PCM": -147.5}], "agreement": {"margin": 4.0, "all methods": {"on_each_member's_sign": {"agree": 4, "disagree": 0}, "on_each_pair's_order": {"agree": 5, "disagree": 0, "too_close_to_tell": 1}}, "PBE0-D3(BJ) against ωB97M-V": {"on_each_member's_sign": {"agree": 4, "disagree": 0}, "on_each_pair's_order": {"agree": 5, "disagree": 0, "too_close_to_tell": 1}, "mean_difference": 17.8, "mean_absolute_difference_as_percent_of_the_mean_size": 13.4, "mean_absolute_difference_in_changes_between_members_as_percent_of_their_mean_size": 4.0}, "r²SCAN-D4 against ωB97M-V": {"on_each_member's_sign": {"agree": 4, "disagree": 0}, "on_each_pair's_order": {"agree": 5, "disagree": 0, "too_close_to_tell": 1}, "mean_difference": 2.37, "mean_absolute_difference_as_percent_of_the_mean_size": 1.8, "mean_absolute_difference_in_changes_between_members_as_percent_of_their_mean_size": 7.3}, "LC-ωPBE-D3(BJ) against ωB97M-V": {"on_each_member's_sign": {"agree": 4, "disagree": 0}, "on_each_pair's_order": {"agree": 5, "disagree": 0, "too_close_to_tell": 1}, "mean_difference": 9.82, "mean_absolute_difference_as_percent_of_the_mean_size": 7.4, "mean_absolute_difference_in_changes_between_members_as_percent_of_their_mean_size": 1.3}, "CCSD(T) against ωB97M-V": {"on_each_member's_sign": {"agree": 4, "disagree": 0}, "on_each_pair's_order": {"agree": 5, "disagree": 0, "too_close_to_tell": 1}, "mean_difference": 3.15, "mean_absolute_difference_as_percent_of_the_mean_size": 2.4, "mean_absolute_difference_in_changes_between_members_as_percent_of_their_mean_size": 4.0}, "ωB97M-V in C-PCM against ωB97M-V": {"on_each_member's_sign": {"agree": 4, "disagree": 0}, "on_each_pair's_order": {"agree": 5, "disagree": 0, "too_close_to_tell": 1}, "mean_difference": -1.65, "mean_absolute_difference_as_percent_of_the_mean_size": 1.2, "mean_absolute_difference_in_changes_between_members_as_percent_of_their_mean_size": 1.3}}}]}